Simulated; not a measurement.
{"formula": "Rb4Ta2S11", "space_group": "Pca2_1", "property": "electric field gradients and quadrupole couplings", "method": {"name": "r²SCAN+rVV10", "program": "dft", "known_error": "In our tests on 74 crystals, 83 quadrupole couplings of various elements lay typically 10% from the measured ones, and within 25% four times in five, though small ones can be far off."}, "notes": ["The gradients are for atoms at rest. Vzz is the tensor's principal value of largest size. A coupling is the size of eQVzz/h, for the isotope's tabulated quadrupole moment Q (Stone, IAEA, INDC(NDS)-0833, 2021). A site's number counts its element's sites in the structure's order.", "Spin–orbit coupling is left out, which can move the gradients at and beside Ta. In our tests it moved some heavy elements' by next to nothing, and Bi's in Bi₂Se₃ by over half.", "The remaining notes are on the crystal's structure and ground state.", "The gap in r²SCAN+rVV10 is typically 20 to 30% too narrow, by our tests."], "caution": "Some of these results are doubtful; see the notes after them.", "values": {"sites": {"Rb1": {"Vzz_1e21_V_per_m2": -2.54, "asymmetry": 0.21, "Vzz_axis": "at 41° to its shortest bond (to S)", "isotope": "87Rb", "quadrupole_coupling_size_MHz": 8.21, "highest_NQR_line_MHz": 4.14}, "Rb2": {"Vzz_1e21_V_per_m2": 3.13, "asymmetry": 0.65, "Vzz_axis": "at 56° to its shortest bond (to S)", "isotope": "87Rb", "quadrupole_coupling_size_MHz": 10.1, "highest_NQR_line_MHz": 5.4}, "Rb3": {"Vzz_1e21_V_per_m2": 1.73, "asymmetry": 0.58, "Vzz_axis": "at 61° to its shortest bond (to S)", "isotope": "87Rb", "quadrupole_coupling_size_MHz": 5.59, "highest_NQR_line_MHz": 2.95}, "Rb4": {"Vzz_1e21_V_per_m2": 3.84, "asymmetry": 0.49, "Vzz_axis": "at 88° to its shortest bond (to S)", "isotope": "87Rb", "quadrupole_coupling_size_MHz": 12.4, "highest_NQR_line_MHz": 6.43}, "Ta1": {"Vzz_1e21_V_per_m2": 13.4, "asymmetry": 0.41, "isotope": "181Ta", "quadrupole_coupling_size_MHz": 1029, "highest_NQR_line_MHz": 217}, "Ta2": {"Vzz_1e21_V_per_m2": 12.1, "asymmetry": 0.64, "isotope": "181Ta", "quadrupole_coupling_size_MHz": 929, "highest_NQR_line_MHz": 190}, "S1": {"Vzz_1e21_V_per_m2": 23.7, "asymmetry": 0.39, "isotope": "33S", "quadrupole_coupling_size_MHz": 39.8, "highest_NQR_line_MHz": 20.4}, "S2": {"Vzz_1e21_V_per_m2": -9.37, "asymmetry": 0.16, "isotope": "33S", "quadrupole_coupling_size_MHz": 15.7, "highest_NQR_line_MHz": 7.89}, "S3": {"Vzz_1e21_V_per_m2": 24.0, "asymmetry": 0.43, "isotope": "33S", "quadrupole_coupling_size_MHz": 40.3, "highest_NQR_line_MHz": 20.8}, "S4": {"Vzz_1e21_V_per_m2": 25.0, "asymmetry": 0.66, "isotope": "33S", "quadrupole_coupling_size_MHz": 42.0, "highest_NQR_line_MHz": 22.5}, "S5": {"Vzz_1e21_V_per_m2": -2.45, "asymmetry": 0.81, "isotope": "33S", "quadrupole_coupling_size_MHz": 4.12, "highest_NQR_line_MHz": 2.27}, "S6": {"Vzz_1e21_V_per_m2": 22.9, "asymmetry": 0.59, "isotope": "33S", "quadrupole_coupling_size_MHz": 38.4, "highest_NQR_line_MHz": 20.3}, "S7": {"Vzz_1e21_V_per_m2": 24.1, "asymmetry": 0.42, "isotope": "33S", "quadrupole_coupling_size_MHz": 40.4, "highest_NQR_line_MHz": 20.8}, "S8": {"Vzz_1e21_V_per_m2": 24.1, "asymmetry": 0.63, "isotope": "33S", "quadrupole_coupling_size_MHz": 40.4, "highest_NQR_line_MHz": 21.5}, "S9": {"Vzz_1e21_V_per_m2": -2.55, "asymmetry": 0.96, "isotope": "33S", "quadrupole_coupling_size_MHz": 4.28, "highest_NQR_line_MHz": 2.45}, "S10": {"Vzz_1e21_V_per_m2": 23.7, "asymmetry": 0.56, "isotope": "33S", "quadrupole_coupling_size_MHz": 39.8, "highest_NQR_line_MHz": 20.9}, "S11": {"Vzz_1e21_V_per_m2": 23.1, "asymmetry": 0.41, "isotope": "33S", "quadrupole_coupling_size_MHz": 38.8, "highest_NQR_line_MHz": 19.9}}}, "structure": {"cell": {"a": 13.38, "b": 7.675, "c": 18.049}, "sites": [["Rb", "4a", 0.0403, 0.2007, 0], ["Rb", "4a", 0.0786, 0.1801, 0.3009], ["Rb", "4a", 0.21, 0.8081, 0.1518], ["Rb", "4a", 0.2309, 0.6552, 0.9006], ["Ta", "4a", 0.0714, 0.2613, 0.7457], ["Ta", "4a", 0.1243, 0.2151, 0.5589], ["S", "4a", 0.0238, 0.4681, 0.6453], ["S", "4a", 0.0326, 0.0346, 0.6512], ["S", "4a", 0.0414, 0.7512, 0.0047], ["S", "4a", 0.0661, 0.4085, 0.4562], ["S", "4a", 0.0719, 0.7454, 0.3095], ["S", "4a", 0.1066, 0.5727, 0.7322], ["S", "4a", 0.1691, 0.0229, 0.8012], ["S", "4a", 0.1882, 0.2629, 0.852], ["S", "4a", 0.1926, 0.9972, 0.4935], ["S", "4a", 0.2365, 0.4183, 0.0745], ["S", "4a", 0.2491, 0.2415, 0.6609]], "relaxed_in": "r²SCAN+rVV10", "starting_structure": "a measured one from the Crystallography Open Database"}, "ground_state": {"method": "r²SCAN+rVV10", "program": "dft", "energy_above_hull_meV_per_atom": 3, "magnetic_order": "none"}, "notes_on_the_results": {"notes": ["Where the asymmetry is near 1, Vzz's sign and axis say little."]}, "run_times": {"this_property": ["r²SCAN+rVV10 single point with electric field gradients (68 atoms, 30 k-points): 65 s on 16 vCPUs (AMD EPYC)."]}}